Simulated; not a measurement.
{"formula": "Ag2Nb3AsS6", "space_group": "Amm2", "property": "electric field gradients and quadrupole couplings", "method": {"name": "r²SCAN", "program": "dft", "known_error": "In our tests on 74 crystals, 83 quadrupole couplings of various elements lay typically 10% from the measured ones, and within 25% four times in five, though small ones can be far off."}, "notes": ["The gradients are for atoms at rest. Vzz is the tensor's principal value of largest size. A coupling is the size of eQVzz/h, for the isotope's tabulated quadrupole moment Q (Stone, IAEA, INDC(NDS)-0833, 2021). A site's number counts its element's sites in the structure's order."], "caution": "Some of these results are doubtful; see the notes after them.", "structure": {"cell": {"a": 8.105, "b": 9.904, "c": 5.756}, "sites": [["Ag", "4d", 0, 0.1733, 0], ["Nb", "2b", 0.5, 0, 0.0492], ["Nb", "4e", 0.5, 0.1669, 0.5564], ["As", "2a", 0, 0, 0.366], ["S", "4c", 0.3104, 0, 0.382], ["S", "8f", 0.3054, 0.1675, 0.8897]], "relaxed_in": "r²SCAN", "starting_structure": "a calculated one, made by putting other elements into a structure from the Materials Project or the Crystallography Open Database and relaxing it with the learned potential PET-OMat"}, "values": {"sites": {"Ag": {"Vzz_1e21_V_per_m2": 7.17, "asymmetry": 0.87}, "Nb1": {"Vzz_1e21_V_per_m2": -7.09, "asymmetry": 0.11, "isotope": "93Nb", "quadrupole_coupling_size_MHz": 54.8, "highest_NQR_line_MHz": 9.13}, "Nb2": {"Vzz_1e21_V_per_m2": -5.25, "asymmetry": 0.42, "isotope": "93Nb", "quadrupole_coupling_size_MHz": 40.7, "highest_NQR_line_MHz": 6.68}, "As": {"Vzz_1e21_V_per_m2": 35.2, "asymmetry": 0.17, "Vzz_axis": "along a (towards a neighbouring S)", "isotope": "75As", "quadrupole_coupling_size_MHz": 265, "highest_NQR_line_MHz": 133}, "S1": {"Vzz_1e21_V_per_m2": 3.74, "asymmetry": 0.07, "isotope": "33S", "quadrupole_coupling_size_MHz": 6.28, "highest_NQR_line_MHz": 3.14}, "S2": {"Vzz_1e21_V_per_m2": 1.75, "asymmetry": 0.1, "isotope": "33S", "quadrupole_coupling_size_MHz": 2.93, "highest_NQR_line_MHz": 1.47}}}, "ground_state": {"method": "r²SCAN", "program": "dft", "energy_above_hull_meV_per_atom": 62, "magnetic_order": "none"}, "notes_on_the_results": {"notes": ["By Löwdin's projections, As's p orbital along the axis of Vzz holds 0.74 electrons, and the two across it 1.38 each on average. These counts move charge from anions to cations, so they compare only between sites with like neighbours, and to about 0.03 electron. In our tests such counts followed large changes of a gradient, but not always those of about 10%.", "At Ag, Nb1, Nb2, S1 and S2, a coarser mesh of k-points may change the gradient by up to a quarter, or by 0.04 × 10²¹ V/m² where it is small.", "Where the asymmetry is near 1, Vzz's sign and axis say little."]}, "run_times": {"this_property": ["r²SCAN single point with electric field gradients, 2 runs (12 atoms): 13 s (420 k-points) and 22 s (1,008 k-points) on 16 vCPUs (AMD EPYC).", "r²SCAN single point (12 atoms, 420 k-points): 18 s on 16 vCPUs (AMD EPYC).", "Together these used 14 vCPU-minutes."]}}